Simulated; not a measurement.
{"material": "amorphous SiO₂/largely crystalline HfO₂ with an oxide layer of Ga, at 10.9×10¹⁴ cations/cm²", "family": "thinner and thicker dipole layers between amorphous silica and largely crystalline hafnia", "design": {"dopant": "Ga", "codopant": null, "share": 50, "cations": 12}, "added_cations_1e14_per_cm2": {"Ga": 10.88}, "method": "Learned potentials made this structure. NEP89 quenched the two films, and PET-MAD relaxed them, and then, with every mass set to 25 u, melted the middle of the stack at 5000 K, held it at 3200 K for 4.5 ps, cooled it to 1400 K in 9 ps and then to 100 K, and relaxed it. r²SCAN at 500 eV (PAW, Γ point, dipole correction) then relaxed it for up to 12 steps, towards 0.12 eV/Å. Atoms tagged 0 stayed where the potentials put them, and those tagged 2 moved as one body. The undoped stacks' and crystalline oxides' values were calculated beforehand in the DFT code, with the same PAW files. A threshold shift is the vacuum step of a blank, which is the same stack with a layer of HfO₂, less this stack's. The blank's layer has as many cations as this one. What HSE06 adds to the blank is taken from a blank with eight. No cell was tested for whether bonds still join the silica to the hafnia.", "check_against_measurements": "At this dose the method failed its check. With La, Al and Y, mean shifts from the blank were 0.37 V off, where predicting no shift gives 0.29, though the three came out in the measured order. From the stack with no layer, which wasn't the check's zero, they were 0.20 V off. The measured values were interpolated or scaled from other doses, and the other elements and quantities are unchecked at this one. No measured shift was compared for Ga.", "limits": "There is no silicon channel, gate metal or fixed charge, and the layer was put at the interface by hand. The potentials have no explicit long-range electrostatics. PET-MAD's energies favour large dipoles more than r²SCAN's do, so it probably exaggerates differences between layers. The slab's free faces can set its gap. The melt's height is fixed by an assumed volume for each oxide, which the added thickness mostly repeats.", "note": "This is one small glass. Its step scatters from glass to glass by 0.6 to 1.2 V, depending on the layer, so only the mean of many is a prediction. A state's shares are as the DFT code divides it among the atoms, and another division would give other shares.", "zero_of_the_shifts": "The blank only adds HfO₂ to HfO₂, which should shift nothing, yet its vacuum step lies 0.41 ± 0.05 V from that of the stack with no layer, for an unknown cause. So the zero of these shifts is unsure by about that much, and those from the blank were mostly more negative than the measured ones.", "threshold_shift_of_all_cells_V": {"mean": 0.132, "standard_error": 0.076, "cells": 128, "mean_from_the_stack_with_no_layer": 0.542}, "r2SCAN": {"vacuum_step_hafnia_less_silica_eV": -3.046, "slab_gap_eV": 3.128, "highest_filled_state_shares": {"O": 0.96, "Si": 0.03, "Hf": 0.0, "Ga": 0.01}, "lowest_empty_state_shares": {"O": 0.41, "Si": 0.0, "Hf": 0.59, "Ga": 0.0}, "threshold_shift_V": 1.201, "largest_force_left_eV_per_angstrom": 0.075, "dopants": {"Ga": {"effective_coordination_number": 4.05, "oxygen_bond_angstrom": 1.868, "share_of_its_oxygens_on_Si": 0.37, "share_of_its_oxygens_on_Hf": 0.54}}, "Si_O_Si_bridges": 39, "oxygens_on_one_Si": 18, "O_O_bonds": 0}, "structure_from_the_learned_potentials": {"cell_angstrom": [10.5, 10.5, 30.0], "elements": "O O Si O O O O Si Si O O Si O O O Si O O Si Si Si O O Si O O O Si O O Si Si O O O O O Si Si O O O Si Si O O Si O O Si O O O O O O O O O Si O Si Si O O O O Si Si O O Si O Hf O Hf O Hf Hf O O Hf Hf O O O O Hf O O O O O O O Hf O Hf O Hf O Hf O O Hf O O Hf O O O Hf O Hf O O O O O Hf O O O Hf O O O O Hf Hf O Hf Hf Hf O O O Hf O O O O O Hf Ga O Ga Ga O O O O O O O Ga Ga Ga O O Ga O O O Ga Ga O Ga Ga Ga O O O O", "tags": "011101000101001110010010000011001100010010101110111010100001101011110111112211121121222211222112111112122111222222221111121112121221121222211222111111111111111111111111111111", "positions_angstrom": [[2.293, 9.936, 7.388], [7.78, 0.104, 10.164], [5.304, 2.914, 13.99], [2.427, 4.821, 11.421], [10.026, 10.475, 7.593], [1.353, 8.416, 12.278], [7.614, 9.796, 6.284], [3.198, 8.731, 6.794], [0.568, 2.601, 8.861], [6.389, 7.533, 14.421], [9.346, 1.275, 5.496], [8.922, 2.403, 17.531], [1.461, 1.271, 8.869], [9.196, 4.045, 5.628], [5.93, 4.064, 12.999], [6.342, 6.901, 9.828], [5.2, 6.164, 16.32], [6.15, 9.936, 8.44], [1.002, 10.329, 8.287], [6.576, 6.988, 15.906], [3.392, 6.002, 7.67], [3.493, 7.612, 7.946], [7.742, 5.867, 16.073], [0.441, 7.893, 5.993], [5.853, 1.203, 6.478], [0.282, 7.858, 7.635], [1.754, 5.787, 7.736], [6.083, 5.442, 6.935], [9.457, 8.945, 11.429], [5.178, 0.128, 10.726], [0.398, 6.431, 8.445], [9.341, 2.633, 6.417], [6.238, 5.721, 10.946], [0.806, 5.727, 13.221], [2.081, 8.043, 5.721], [0.166, 2.857, 7.319], [4.703, 9.292, 6.312], [3.149, 4.181, 10.059], [6.062, 10.117, 6.823], [10.09, 9.16, 5.412], [4.549, 3.62, 10.754], [6.029, 2.026, 8.939], [5.297, 9.136, 11.429], [9.2, 10.286, 6.188], [0.91, 9.524, 9.76], [1.729, 3.589, 9.462], [10.284, 1.51, 12.983], [9.614, 5.577, 7.85], [8.994, 2.132, 12.245], [5.982, 4.176, 11.351], [9.724, 2.602, 9.758], [6.267, 6.156, 8.378], [1.79, 4.318, 15.552], [4.55, 5.86, 6.468], [3.734, 2.867, 13.73], [10.116, 6.56, 5.481], [7.469, 5.895, 6.162], [5.995, 3.833, 6.939], [8.076, 2.392, 7.396], [6.291, 0.54, 9.615], [7.714, 7.796, 9.852], [9.087, 5.544, 6.273], [8.883, 3.211, 11.025], [3.85, 4.76, 8.639], [1.064, 7.397, 15.582], [4.306, 8.961, 12.653], [5.163, 7.95, 10.28], [0.509, 9.424, 11.348], [6.465, 2.39, 7.421], [7.272, 3.34, 10.811], [0.516, 6.604, 10.0], [8.001, 9.094, 10.826], [6.384, 4.131, 20.818], [8.321, 2.598, 20.531], [4.719, 0.542, 22.578], [8.211, 1.804, 24.157], [3.185, 1.427, 20.51], [1.156, 7.789, 20.767], [2.969, 4.989, 19.235], [6.457, 2.955, 24.586], [4.097, 3.387, 18.799], [6.707, 10.029, 18.04], [9.957, 4.39, 23.055], [10.109, 6.627, 20.534], [4.718, 5.792, 22.573], [9.964, 0.514, 24.532], [1.207, 0.548, 22.574], [4.713, 7.052, 24.155], [2.573, 9.142, 17.467], [1.591, 0.074, 14.958], [9.966, 8.205, 24.584], [8.214, 8.52, 22.771], [4.716, 8.519, 22.766], [4.158, 8.753, 15.57], [6.377, 3.82, 17.992], [4.712, 1.804, 24.158], [5.434, 3.306, 15.654], [4.54, 7.796, 20.639], [8.201, 9.161, 19.123], [3.282, 0.09, 18.916], [8.088, 2.787, 16.155], [1.208, 1.805, 24.156], [8.288, 1.2, 18.528], [1.208, 3.272, 22.765], [1.21, 7.055, 24.151], [2.755, 6.643, 20.448], [0.028, 6.17, 17.767], [4.23, 7.604, 17.3], [6.467, 0.514, 24.529], [4.71, 3.266, 22.763], [2.96, 5.762, 24.517], [9.964, 9.642, 23.058], [8.206, 5.798, 22.574], [2.959, 4.385, 23.052], [8.208, 3.271, 22.767], [1.202, 5.795, 22.571], [6.638, 1.627, 20.894], [3.034, 3.92, 21.023], [6.432, 8.282, 21.035], [10.019, 10.337, 19.166], [5.309, 1.045, 18.761], [2.961, 8.202, 24.583], [3.61, 1.064, 17.009], [4.906, 2.48, 20.598], [9.941, 9.224, 21.002], [6.461, 5.762, 24.53], [4.746, 8.974, 18.902], [6.461, 8.204, 24.588], [2.142, 4.107, 13.652], [6.466, 9.638, 23.06], [8.219, 0.547, 22.576], [1.326, 2.438, 20.485], [8.329, 7.751, 20.581], [6.459, 4.389, 23.057], [2.742, 6.23, 17.606], [9.958, 2.956, 24.584], [2.961, 0.513, 24.525], [8.212, 7.052, 24.159], [2.96, 2.954, 24.582], [3.276, 6.533, 13.933], [9.825, 4.028, 20.969], [1.213, 8.522, 22.761], [9.957, 5.764, 24.527], [2.964, 9.638, 23.058], [4.629, 7.762, 13.967], [9.466, 0.9, 14.392], [0.764, 8.264, 17.204], [6.433, 5.17, 19.259], [4.922, 6.274, 19.233], [0.822, 2.675, 13.374], [6.269, 1.619, 13.878], [1.216, 3.982, 19.164], [8.919, 3.589, 18.661], [2.992, 9.188, 20.859], [6.846, 9.021, 11.965], [0.14, 0.556, 15.868], [0.592, 5.491, 11.402], [4.886, 2.472, 17.372], [10.36, 1.931, 17.048], [9.522, 4.614, 11.388], [1.628, 7.323, 13.692], [6.433, 8.15, 17.114], [7.964, 6.131, 19.419], [1.355, 0.798, 19.09], [3.056, 10.191, 15.857], [9.897, 5.176, 19.273], [7.071, 0.229, 16.311], [6.907, 4.295, 16.305], [1.231, 5.709, 16.459], [7.67, 1.26, 14.93], [0.722, 8.604, 19.036], [9.964, 1.466, 20.534], [10.123, 9.742, 17.082], [0.508, 0.396, 12.086]]}, "structure_after_r2SCAN": {"cell_angstrom": [10.5, 10.5, 30.0], "elements": "O O Si O O O O Si Si O O Si O O O Si O O Si Si Si O O Si O O O Si O O Si Si O O O O O Si Si O O O Si Si O O Si O O Si O O O O O O O O O Si O Si Si O O O O Si Si O O Si O Hf O Hf O Hf Hf O O Hf Hf O O O O Hf O O O O O O O Hf O Hf O Hf O Hf O O Hf O O Hf O O O Hf O Hf O O O O O Hf O O O Hf O O O O Hf Hf O Hf Hf Hf O O O Hf O O O O O Hf Ga O Ga Ga O O O O O O O Ga Ga Ga O O Ga O O O Ga Ga O Ga Ga Ga O O O O", "tags": "011101000101001110010010000011001100010010101110111010100001101011110111112211121121222211222112111112122111222222221111121112121221121222211222111111111111111111111111111111", "positions_angstrom": [[2.293, 9.936, 7.388], [7.783, 0.148, 10.153], [5.467, 2.924, 13.857], [2.483, 4.877, 11.372], [10.026, 10.475, 7.593], [1.401, 8.48, 12.213], [7.614, 9.796, 6.284], [3.198, 8.731, 6.794], [0.568, 2.601, 8.861], [6.622, 7.466, 14.12], [9.346, 1.275, 5.496], [9.24, 2.515, 17.266], [1.461, 1.271, 8.869], [9.196, 4.045, 5.628], [6.034, 4.124, 12.918], [6.37, 6.944, 9.791], [5.565, 6.19, 16.115], [6.15, 9.936, 8.44], [1.002, 10.329, 8.287], [6.916, 7.028, 15.622], [3.392, 6.002, 7.67], [3.493, 7.612, 7.946], [8.088, 5.916, 15.794], [0.441, 7.893, 5.993], [5.853, 1.203, 6.478], [0.282, 7.858, 7.635], [1.754, 5.787, 7.736], [6.083, 5.442, 6.935], [9.468, 9.026, 11.438], [5.159, 0.162, 10.696], [0.398, 6.431, 8.445], [9.341, 2.633, 6.417], [6.249, 5.781, 10.926], [0.922, 5.76, 13.185], [2.081, 8.043, 5.721], [0.166, 2.857, 7.319], [4.703, 9.292, 6.312], [3.17, 4.175, 10.034], [6.062, 10.117, 6.823], [10.09, 9.16, 5.412], [4.578, 3.634, 10.736], [6.029, 2.026, 8.939], [5.29, 9.165, 11.351], [9.2, 10.286, 6.188], [0.917, 9.488, 9.71], [1.74, 3.573, 9.486], [10.432, 1.603, 12.819], [9.614, 5.577, 7.85], [9.055, 2.212, 12.23], [6.018, 4.228, 11.272], [9.734, 2.63, 9.756], [6.267, 6.156, 8.378], [2.025, 4.337, 15.421], [4.55, 5.86, 6.468], [3.891, 2.852, 13.663], [10.116, 6.56, 5.481], [7.469, 5.895, 6.162], [5.995, 3.833, 6.939], [8.076, 2.392, 7.396], [6.29, 0.553, 9.596], [7.746, 7.832, 9.833], [9.087, 5.544, 6.273], [8.896, 3.275, 10.991], [3.85, 4.76, 8.639], [1.391, 7.477, 15.393], [4.308, 8.928, 12.576], [5.175, 7.981, 10.212], [0.532, 9.456, 11.286], [6.465, 2.39, 7.421], [7.3, 3.39, 10.735], [0.519, 6.618, 9.999], [8.017, 9.139, 10.801], [6.796, 4.238, 20.557], [8.7, 2.722, 20.25], [5.13, 0.659, 22.296], [8.622, 1.921, 23.874], [3.577, 1.518, 20.268], [1.554, 7.914, 20.484], [3.354, 5.076, 18.956], [6.868, 3.072, 24.303], [4.446, 3.452, 18.518], [7.061, 10.088, 17.78], [10.368, 4.507, 22.772], [10.501, 6.756, 20.317], [5.129, 5.909, 22.29], [10.375, 0.63, 24.249], [1.619, 0.664, 22.291], [5.124, 7.168, 23.872], [2.942, 9.213, 17.242], [1.936, 0.157, 14.742], [10.378, 8.322, 24.302], [8.625, 8.637, 22.488], [5.127, 8.636, 22.483], [4.46, 8.733, 15.329], [6.761, 3.89, 17.766], [5.123, 1.921, 23.875], [5.709, 3.348, 15.49], [4.945, 7.878, 20.365], [8.597, 9.267, 18.834], [3.663, 0.159, 18.672], [8.399, 2.877, 15.893], [1.62, 1.922, 23.873], [8.618, 1.32, 18.282], [1.619, 3.388, 22.482], [1.621, 7.172, 23.868], [3.142, 6.756, 20.16], [0.395, 6.295, 17.586], [4.59, 7.664, 17.054], [6.879, 0.631, 24.246], [5.122, 3.383, 22.48], [3.372, 5.879, 24.234], [10.375, 9.759, 22.775], [8.618, 5.914, 22.291], [3.371, 4.502, 22.769], [8.62, 3.388, 22.484], [1.614, 5.912, 22.288], [7.034, 1.74, 20.641], [3.454, 4.028, 20.751], [6.836, 8.382, 20.762], [10.395, 10.485, 18.877], [5.666, 1.12, 18.552], [3.372, 8.319, 24.3], [4.022, 1.07, 16.749], [5.295, 2.574, 20.318], [10.338, 9.37, 20.73], [6.873, 5.879, 24.248], [5.144, 9.041, 18.629], [6.872, 8.321, 24.305], [2.349, 4.162, 13.51], [6.878, 9.754, 22.777], [8.63, 0.664, 22.293], [1.73, 2.531, 20.196], [8.737, 7.884, 20.29], [6.871, 4.506, 22.774], [3.108, 6.299, 17.34], [10.37, 3.073, 24.302], [3.372, 0.63, 24.242], [8.624, 7.169, 23.876], [3.371, 3.071, 24.3], [3.464, 6.447, 13.738], [10.211, 4.161, 20.691], [1.624, 8.639, 22.478], [10.369, 5.88, 24.244], [3.375, 9.755, 22.775], [4.842, 7.661, 13.753], [9.72, 0.95, 14.239], [1.126, 8.386, 16.962], [6.842, 5.262, 18.986], [5.319, 6.342, 19.0], [0.992, 2.755, 13.178], [6.438, 1.637, 13.706], [1.613, 4.074, 18.901], [9.288, 3.709, 18.388], [3.404, 9.292, 20.591], [6.833, 9.062, 11.91], [0.486, 0.67, 15.622], [0.609, 5.505, 11.388], [5.241, 2.498, 17.138], [10.687, 2.012, 16.837], [9.522, 4.675, 11.38], [1.842, 7.336, 13.507], [6.804, 8.219, 16.805], [8.354, 6.248, 19.167], [1.754, 0.909, 18.819], [3.411, 10.222, 15.592], [10.249, 5.297, 19.035], [7.343, 0.345, 16.081], [7.198, 4.378, 16.052], [1.543, 5.796, 16.251], [7.921, 1.36, 14.678], [1.084, 8.736, 18.783], [10.358, 1.602, 20.256], [10.481, 9.856, 16.838], [0.598, 0.476, 11.911]]}, "run_times": ["melt and quench of 2 cells with the learned potential PET-MAD, 64 runs (174 atoms): 2,351 to 6,699 s each on 4 vCPUs (AMD EPYC, Intel Xeon).", "r²SCAN relaxation, 128 runs (174 atoms): 99 to 1,350 s each on 16 vCPUs (AMD EPYC, Intel Xeon).", "HSE06 single point, 4 runs (174 atoms): 418 to 975 s each on 16 vCPUs (AMD EPYC, Intel Xeon)."]}